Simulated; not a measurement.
{"formula": "Hf2PdPt5", "space_group": "Pbam", "property": "Bader charges", "method": {"name": "r²SCAN, with Bader's analysis of the density", "program": "our DFT code", "known_error": "In our tests on over 100 crystals, our DFT code's and VASP's mean charges of an element differed by 0.01 e in the median, and by about 0.3 e at most, in perchlorates, where our DFT code's match a calculation with all the electrons."}, "notes": ["A Bader charge is not an oxidation state: in a salt it's usually smaller, and in an alloy it also counts how the atoms share the space.", "Our own script averages the atoms' charges, and gives any maximum of the density on a bond between two like atoms of a non-metal or metalloid to those atoms.", "Electrons between the atoms, as in an electride, count as an atom's unless the density has a maximum there.", "The values leave out spin–orbit coupling."], "values": {"mean_charges_e": {"Hf": 1.99, "Pd": -0.36, "Pt": -0.72}, "mean_basin_volumes_Å3": {"Hf": 11.5, "Pd": 15.5, "Pt": 17.9}}, "structure": {"cell": {"a": 5.654, "b": 11.314, "c": 4.009}, "sites": [["Hf", "4g", 0.2489, 0.3749, 0], ["Pd", "2b", 0, 0, 0.5], ["Pt", "2d", 0, 0.5, 0.5], ["Pt", "4g", 0.2489, 0.1243, 0], ["Pt", "4h", 0.0008, 0.7499, 0.5]], "relaxed_in": "r²SCAN", "starting_structure": "a calculated one from the Alexandria database"}, "ground_state": {"method": "r²SCAN", "program": "our DFT code", "energy_above_hull_meV_per_atom": 2, "magnetic_order": "none"}, "run_times": {"this_property": ["Our DFT code, r²SCAN single point with Bader charges (16 atoms, 378 k-points): 43 s on 16 vCPUs (Intel Xeon)."]}}